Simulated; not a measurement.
{"formula": "Ge", "space_group": "P4_32_12", "property": "surface energy and band edges", "of": {"face": "(1 0 0)", "termination": "Ge, with Ge at 0.25 Å, Ge at 0.50 Å and Ge at 1.46 Å beneath it as cut"}, "method": {"name": "r²SCAN on a slab, with HSE06 for the band edges that are marked so", "program": "dft", "known_error": "In our tests on ten faces, ionisation energies were on average 0.4 eV off in HSE06 and 0.8 in r²SCAN, and up to 1.1 and 1.7 too low (MgO), and seven faces' affinities 0.3 and 0.4 eV off on average, and up to 0.9 and 1.2; the surface energy is untested."}, "notes": ["The band edges are the crystal's own, and leave out the face's states in the gap.", "The cut breaks 9.5 Ge–Ge (2.48 to 2.51 Å) bonds per nm², for the two new faces together.", "The slab is bare and stoichiometric. A learned potential (PET-OMat) chose its cut and starting positions, from which r²SCAN relaxed it, with its middle held. A reconstruction may have been missed.", "The remaining notes are on the crystal's structure and ground state.", "The measured crystal that matches it was made under high pressure, and may be only metastable at normal pressure.", "A real form can lie above another if it is made at high pressure or temperature. DFT can also misrank two forms, as r²SCAN puts rutile above anatase, and hcp Co above bcc."], "caution": "The crystal's structure or ground state is in some doubt; see the notes after the results.", "values": {"surface_energy_J_per_m2": 1.01, "ionisation_energy_eV": 4.87, "electron_affinity_eV": 4.15, "ionisation_energy_hse06_eV": 4.9, "electron_affinity_hse06_eV": 3.96, "gap_at_face_eV": 0.19, "filled_surface_states_above_valence_top_eV": 0.36, "empty_surface_states_below_conduction_bottom_eV": 0.17, "tensile_surface_stress_averaged_over_directions_N_per_m": -0.2, "outer_atoms_move_out_from_slab_middle_A": {"Ge": -0.67}}, "measured": ["Measured on Ge (cubic, Fd-3m): electron affinity 4.13 eV.", "Measured on Ge (diamond structure, Fd-3m): electron affinity 4 eV (298 K).", "Measured on Ge (Fd-3m): ionisation energy 4.8 eV (vacuum-cleaved surface).", "Measured on Ge (Fd-3m): ionisation energy 4.9 eV (photoemission threshold).", "Measured on Ge (Fd-3m): surface energy 1.06 J/m² ({111} implied)."], "structure": {"cell": {"a": 5.948, "c": 7.09}, "sites": [["Ge", "4a", 0.0846, 0.0846, 0], ["Ge", "8b", 0.1272, 0.6692, 0.9944]], "relaxed_in": "r²SCAN", "starting_structure": "a measured one from the Crystallography Open Database", "slab": {"atoms": 36, "thickness_A": 17.8, "surface_cell": {"a": 5.95, "b": 7.09, "gamma": 90.0}}}, "ground_state": {"method": "r²SCAN", "program": "dft", "energy_above_hull_meV_per_atom": 177, "magnetic_order": "none"}, "notes_on_the_results": {"notes": ["Another cut of this face gives 1.02 J/m².", "The remaining notes are on the crystal's structure and ground state.", "Another structure of this formula, a measured one (COD 9011999) in space group Fd-3m, lies 176 meV per atom below the crystal.", "At its size, the gap in r²SCAN is typically 20 to 40% too narrow, by our tests, and can be under half the real one."]}, "run_times": {"this_property": ["The learned potential PET-OMat, first guess at the structure, which DFT may not use (12 atoms): 8 s on 4 vCPUs (AMD EPYC).", "The learned potential PET-OMat, screening and relaxations of candidate slabs, 3 runs (at most 128 atoms): from 77 s (1 face) to 5.4 min (13 faces) on 16 vCPUs, summing to 8.0 min.", "r²SCAN relaxation in a fixed cell (36 atoms, 12 k-points, cell with vacuum, 7 steps): 4.7 min on 4 vCPUs (Intel Xeon Platinum 8375C).", "r²SCAN relaxation in a fixed cell (60 atoms, 12 k-points, cell with vacuum, 6 steps): 85 s on 16 vCPUs (AMD EPYC).", "r²SCAN single point, 4 runs: from 15 s (12 atoms, 160 k-points) to 3.2 min (60 atoms, 20 k-points, cell with vacuum) on 4 vCPUs, summing to 5.2 min.", "r²SCAN single point with band energies (60 atoms, 20 k-points, bands at 18 k-points, cell with vacuum): 2.4 min on 16 vCPUs (Intel Xeon).", "r²SCAN single point with band energies (12 atoms, 72 k-points, bands at 1 k-point): 8 s on 4 vCPUs (AMD EPYC 9R45).", "HSE06 single point with band energies (12 atoms, 64 k-points, bands at 4 k-points): 68 s on 16 vCPUs (AMD EPYC).", "r²SCAN single point with band energies (12 atoms, 64 k-points, bands at 1 k-point): 11 s on 4 vCPUs (AMD EPYC).", "r²SCAN single point with band energies, 4 runs (cell with vacuum): from 50 s (36 atoms, 20 k-points, bands at 22 k-points) to 2.6 min (72 atoms, 16 k-points, bands at 16 k-points) on 16 vCPUs, summing to 5.3 min.", "r²SCAN single point, 7 runs: from 12 s (12 atoms, 5×5×5 k-mesh) to 42 s (48 atoms, 4 k-points, cell with vacuum) on 4 vCPUs (AMD EPYC), summing to 2.9 min.", "r²SCAN single point, 8 runs (cell with vacuum): from 12 s (24 atoms, 25 k-points) to 79 s (72 atoms, 16 k-points) on 16 vCPUs (AMD EPYC), summing to 4.0 min.", "HSE06 single point, 5 runs (cell with vacuum): from 44 s (24 atoms, 9 k-points) to 1.8 min (36 atoms, 6 k-points) on 16 vCPUs (AMD EPYC), summing to 6.0 min.", "r²SCAN relaxation in a fixed cell, 8 runs (cell with vacuum): from 27 s (24 atoms, 16 k-points, 7 steps) to 97 s (72 atoms, 9 k-points, 9 steps) on 16 vCPUs (AMD EPYC), summing to 6.9 min.", "Together these used 10 vCPU-hours.", "These runs were for 5 cuts of its faces together."]}}